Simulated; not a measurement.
{"formula": "K3Li(SeO3)2", "space_group": "P-3m1", "property": "band gap", "method": {"name": "HSE06, without phonons or spin–orbit coupling, but for the values that name the coupling", "program": "dft", "known_error": "In our tests on crystals other than halides to which it gave 4 to 6 eV, HSE06 missed 14 measured band gaps by 0.4 eV on average, nearly always too narrow, and 28 edges of absorption by as much, either way."}, "structure": {"cell": {"a": 5.776, "c": 6.894}, "sites": [["K", "1a", 0, 0, 0], ["K", "2d", "1/3", "2/3", 0.3499], ["Li", "1b", 0, 0, 0.5], ["Se", "2d", "1/3", "2/3", 0.8086], ["O", "6i", 0.1798, 0.8202, 0.705]], "relaxed_in": "r²SCAN", "starting_structure": "a calculated one from the Alexandria database"}, "values": {"band_gap_eV": 5.5, "gap_type": "indirect", "valence_top_at": "A", "conduction_bottom_at": "K", "least_direct_gap_eV": 5.61, "least_direct_gap_at": "A", "band_gap_with_spin_orbit_eV": 5.5}, "ground_state": {"method": "r²SCAN", "program": "dft", "energy_above_hull_meV_per_atom": 40, "band_gap_eV": 4.55, "magnetic_order": "none"}, "notes_on_the_results": {"notes": ["Spin–orbit coupling doesn't change the gap in r²SCAN on this structure, and so is taken not to change HSE06's."]}, "run_times": {"this_property": ["HSE06 single point with band energies (12 atoms, 36 k-points, bands at 3 k-points): 23 s on 16 vCPUs (Intel Xeon).", "r²SCAN+SOC single point with band energies (12 atoms, 4×4×4 k-mesh, with a search for the band edges over many further k-points): 8 s on 16 vCPUs (Intel Xeon).", "Together these used 8.3 vCPU-minutes.", "Of these, the runs added for a study of the band edges with spin–orbit coupling (methods run: r²SCAN+SOC) used 2.1 vCPU-minutes.", "A calculation may also rest on runs that weren't added for it."]}}